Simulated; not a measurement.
{"formula": "K3DyOs2O9", "space_group": "P-3m1", "property": "electric field gradients and quadrupole couplings", "method": {"name": "r²SCAN", "program": "our DFT code", "known_error": "These runs use our DFT code's usual PAW data, as the ground state did."}, "notes": ["The gradients are for atoms at rest. Vzz is the tensor's principal value of largest size. A coupling is the size of eQVzz/h, for the isotope's tabulated quadrupole moment Q (Stone, IAEA, INDC(NDS)-0833, 2021). A site's number counts its element's sites in the structure's order.", "Spin–orbit coupling is left out, which can move the gradients at and beside Os. In our tests it moved some heavy elements' by next to nothing, and Bi's in Bi₂Se₃ by over half.", "We haven't compared a gradient at Os with measurement, so the known error doesn't cover it.", "The gradients are those of the magnetic state, whose order, uneven filling of the orbitals or slight distortion can give a site a gradient or an asymmetry that the structure's symmetry forbids. Where it makes a site's atoms differ, the largest is given. An NQR line leaves out the hyperfine field of that order, which would split it.", "In our tests on five metals of lanthanides with 4f in the core, each relaxed in both codes, our DFT code's and VASP's gradients at atoms other than the lanthanide and Pt differed by up to a quarter, and small ones and their asymmetries by more.", "The gradient at Os depends on how its open d shell is filled, which spin–orbit coupling, left out here, can change. In our tests on four salts of Fe with nearly degenerate d orbitals, the splittings were mostly 1.6 to 3 times too large.", "Any hyperfine field from the 4f moments of Dy is left out.", "The remaining notes are on the crystal's structure and ground state.", "Dy is calculated as trivalent, with its 4f electrons held in the core, so their moment and levels are left out. Its PAW file is pslibrary's, regenerated with an added f projector that was set by agreement with VASP.", "Without a U, r²SCAN can turn an insulating oxide or halide with moments into a metal.", "The ground state's values with spin–orbit coupling are our DFT code's without it, plus the changes that VASP finds in r²SCAN, since our DFT code can't add it with our PAW files that hold 4f electrons in the core.", "r²SCAN can give a metal moments that are too large, or that the real one lacks, and can choose the wrong order."], "caution": "Some of these results are doubtful; see the notes after them.", "structure": {"cell": {"a": 5.669, "c": 7.033}, "sites": [["K", "1a", 0, 0, 0], ["K", "2d", "1/3", "2/3", 0.3355], ["Dy", "1b", 0, 0, 0.5], ["Os", "2d", "1/3", "2/3", 0.8467], ["O", "3e", 0.5, 0, 0], ["O", "6i", 0.1789, 0.8211, 0.6918]], "relaxed_in": "r²SCAN", "starting_structure": "a calculated one from the Alexandria database"}, "values": {"sites": {"K1": {"Vzz_1e21_V_per_m2": -0.66, "asymmetry": 0.0, "isotope": "39K", "quadrupole_coupling_size_MHz": 0.964, "highest_NQR_line_MHz": 0.482}, "K2": {"Vzz_1e21_V_per_m2": 0.38, "asymmetry": 0.0, "isotope": "39K", "quadrupole_coupling_size_MHz": 0.552, "highest_NQR_line_MHz": 0.276}, "Dy": {"Vzz_1e21_V_per_m2": null}, "Os": {"Vzz_1e21_V_per_m2": -1.3, "asymmetry": 0.0, "Vzz_axis": "along c", "isotope": "189Os", "quadrupole_coupling_size_MHz": 27.1, "highest_NQR_line_MHz": 13.6}, "O1": {"Vzz_1e21_V_per_m2": 6.25, "asymmetry": 0.04, "isotope": "17O", "quadrupole_coupling_size_MHz": 3.87, "highest_NQR_line_MHz": 1.16}, "O2": {"Vzz_1e21_V_per_m2": 5.97, "asymmetry": 0.0, "isotope": "17O", "quadrupole_coupling_size_MHz": 3.7, "highest_NQR_line_MHz": 1.11}}}, "ground_state": {"method": "r²SCAN", "program": "our DFT code", "energy_above_hull_meV_per_atom": 0, "magnetic_order_without_4f_moments": "antiferromagnetic", "kind_of_order_is_decided_in_this_method": false}, "notes_on_the_results": {"notes": ["In 10²¹ V/m², Vzz comes out as −8.96 (asymmetry 0.00) at Dy. That isn't given as a value, since the 4f electrons are frozen as a round shell, which leaves out their own gradient.", "At Os, a coarser mesh of k-points changes the gradient by 17%.", "By Löwdin's projections in our DFT code, Os's d orbitals hold 5.69 electrons, and dxy + dx²−y² − (dxz + dyz)/2 − dz² is −0.03, with z along the axis of Vzz. These counts move charge from anions to cations, so they compare only between sites with like neighbours, and to about 0.03 electron. A positive imbalance makes Vzz more positive, but uneven p orbitals, which aren't counted, often outweigh it.", "At K1, K2, O1 and O2, a coarser mesh of k-points may change the gradient by up to a quarter, or by 0.04 × 10²¹ V/m² where it is small.", "The remaining notes are on the crystal's structure and ground state.", "The magnetic order is undecided, since the lowest states are too close to rank with confidence."]}, "run_times": {"this_property": ["Our DFT code, r²SCAN single point with electric field gradients (30 atoms, 243 k-points, spin-polarised): 5.8 min on 4 vCPUs (Intel Xeon).", "Our DFT code, r²SCAN single point with electric field gradients on a coarser k-mesh as a check (30 atoms, 144 k-points, spin-polarised): 97 s on 4 vCPUs (Intel Xeon).", "Our DFT code, r²SCAN single point (30 atoms, 243 k-points, spin-polarised): 22 s on 16 vCPUs (AMD EPYC).", "Together these used 36 vCPU-minutes."]}}